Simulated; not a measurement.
{"formula": "NiWO4", "space_group": "P2/c", "property": "relaxed structure and ground state", "method": {"name": "PBEsol", "program": "dft", "in_general": "The crystal is relaxed with density functional theory in a plane-wave PAW code, using PBEsol, a GGA functional, with spin. DFT starts from a learned potential's guess (PET-MAD or PET-OMat) where that lies near the starting structure, and from the starting structure too where the guess goes far. A few collinear magnetic orders are tried wherever a moment survives, and the relaxation keeps the starting symmetry unless such an order lowers it. All this is at 0 K, for perfectly ordered crystals, without zero-point energy, spin–orbit coupling, a Hubbard U or long-range dispersion forces."}, "structure": {"cell": {"a": 4.524, "b": 5.616, "c": 4.888, "beta": 89.87}, "sites": [["Ni", "2e", 0, 0.1532, 0.25], ["W", "2f", 0.5, 0.678, 0.25], ["O", "4g", 0.2375, 0.12, 0.5925], ["O", "4g", 0.2755, 0.3903, 0.0725]], "relaxed_in": "PBEsol", "starting_structure": "a measured one from the Crystallography Open Database", "before_relaxation": {"space_group": "P2/c", "cell": {"a": 4.599, "b": 5.661, "c": 4.907, "beta": 90.03}, "sites": [["Ni", "2e", 0, 0.1616, 0.25], ["W", "2f", 0.5, 0.6786, 0.25], ["O", "4g", 0.2356, 0.1228, 0.6047], ["O", "4g", 0.2759, 0.3895, 0.0796]]}}, "values": {"volume_Å3_per_atom": 10.35, "density_g_per_cm3": 8.2, "formation_energy_eV_per_atom": -1.714, "band_gap_eV": 0.93, "least_direct_gap_eV": 1.04, "magnetic_order": "antiferromagnetic", "net_spin_moment_μB_per_formula_unit": 0.0, "largest_atomic_spin_moment_μB": 1.43}, "measured": ["Measured at an unlisted temperature: a = 4.599 Å, b = 5.661 Å, c = 4.907 Å and β = 90.03° (Weitzel, Zeitschrift für Kristallographie 144, 238, 1976; COD 8103678). The relaxed volume is 2.8% smaller. In the measured cell, the relaxed fractional coordinates put every atom within 0.07 Å of its measured place."], "notes_on_the_results": {"notes": ["Relaxed NiWO₄: space group P2/c, 12 atoms in the primitive cell, 10.35 Å³ per atom, 8.20 g/cm³", "Neighbours: Ni has 6 O (2 at 2.00 and 4 at 2.02 Å) [NiO₆ octahedron, angles 81 to 97°]. W has 6 O (2 at 1.81, 2 at 1.91 and 2 at 2.10 Å) [WO₆ octahedron, uneven bonds, angles 76 to 103°]. O1 has 1 W at 1.81 Å and 2 Ni at 2.00 and 2.02 Å. O2 has 2 W at 1.91 and 2.10 Å and 1 Ni at 2.02 Å. The shortest Ni–Ni distance is 2.99 Å, W–W 3.16 Å and Ni–W 3.46 Å.", "Formation energy: −1.714 eV per atom, from ferromagnetic fcc Ni (space group Fm-3m), bcc W (space group Im-3m) and O₂ molecules.", "Magnetism: antiferromagnetic, with no net moment. Spins are parallel out to 2.99 Å, and opposed in all of the Ni–Ni pairs at 4.52 Å and in none at 4.60 Å. The spins form alternating (100) layers, 4.5 Å apart. The moments within atomic spheres, whose radii are about 0.4 of each atom's shortest bond and so grow with it, are Ni ±1.43, O1 ±0.08 μB.", "This is the lowest state found from 13 collinear starts. On the structure relaxed from parallel spins, rougher runs with fewer k-points give the states these energies in meV per Ni, by the share of Ni–Ni pairs that are opposed: this order (none at 2.99 Å, all at 4.53 Å and none at 4.61 Å), −42; none at 2.99 Å, none at 4.53 Å and all at 4.61 Å, −26; half at 2.99 Å, all at 4.53 Å and half at 4.61 Å, −24; half at 2.99 Å, none at 4.53 Å and half at 4.61 Å, −20; all at 2.99 Å, none at 4.53 Å and all at 4.61 Å, −17.5; parallel, 0. With each relaxed and with the full k-points, this state lies 43 meV per Ni below parallel spins. The list leaves out further states, from −19.9 up.", "Band gap (PBEsol): 0.93 eV, indirect. The least direct gap is 1.04 eV. That is in the zone of the magnetic cell, which is twice as large as the crystal's primitive cell and folds its bands."]}, "run_times": {"this_calculation": ["PBEsol single point, 14 runs: from 4 s (12 atoms, 96 k-points, light settings) to 52 s (12 atoms, 300 k-points, spin-polarised) on 4 vCPUs (Intel Xeon), summing to 4.4 min.", "PBEsol single point, 6 runs (spin-polarised): from 9 s (24 atoms, 54 k-points, light settings) to 27 s (24 atoms, 150 k-points) on 16 vCPUs (Intel Xeon), summing to 88 s.", "PBEsol relaxation, 2 runs (spin-polarised, 7 steps): 70 s (12 atoms, 144 k-points) and 2.0 min (24 atoms, 72 k-points) on 16 vCPUs (Intel Xeon).", "PBEsol single point with band energies, 4 runs (24 atoms, 150 k-points, spin-polarised): from 20 s (bands at 25 k-points) to 80 s (bands at 158 k-points) on 16 vCPUs (Intel Xeon), summing to 2.5 min.", "Together these used 2.2 vCPU-hours."]}}